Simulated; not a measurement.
{"formula": "VPt6Ag", "space_group": "P4/mmm", "property": "Bader charges", "method": {"name": "r²SCAN, with Bader's analysis of the density", "program": "our DFT code", "known_error": "In our tests on over 100 crystals, our DFT code's and VASP's mean charges of an element differed by 0.01 e in the median, and by about 0.3 e at most, in perchlorates, where our DFT code's match a calculation with all the electrons."}, "notes": ["Sites are numbered by element in the order of the structure's list, and are given only where an element's atoms differ by 0.05 e or more.", "A Bader charge is not an oxidation state: in a salt it's usually smaller, and in an alloy it also counts how the atoms share the space.", "Our own script averages the atoms' charges, and gives any maximum of the density on a bond between two like atoms of a non-metal or metalloid to those atoms.", "Electrons between the atoms, as in an electride, count as an atom's unless the density has a maximum there.", "The values leave out spin–orbit coupling.", "The remaining notes are on the crystal's structure and ground state.", "r²SCAN can give a metal moments that are too large, or that the real one lacks, and can choose the wrong order."], "structure": {"cell": {"a": 3.928, "c": 7.841}, "sites": [["V", "1a", 0, 0, 0], ["Pt", "1c", 0.5, 0.5, 0], ["Pt", "1d", 0.5, 0.5, 0.5], ["Pt", "4i", 0, 0.5, 0.2382], ["Ag", "1b", 0, 0, 0.5]], "relaxed_in": "r²SCAN", "starting_structure": "a calculated one from the Alexandria database"}, "values": {"mean_charges_e": {"V": 1.46, "Pt": -0.29, "Ag": 0.29}, "charges_of_unlike_sites_e": {"Pt1": -0.35, "Pt2": -0.18, "Pt3": -0.31}, "mean_basin_volumes_Å3": {"V": 8.9, "Pt": 16.4, "Ag": 13.6}}, "ground_state": {"method": "r²SCAN", "program": "our DFT code", "energy_above_hull_meV_per_atom": 9, "magnetic_order": "antiferromagnetic"}, "run_times": {"this_property": ["Our DFT code, r²SCAN single point with Bader charges (16 atoms, 400 k-points, spin-polarised): 71 s on 16 vCPUs (AMD EPYC)."]}}